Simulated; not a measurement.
{"formula": "NiSn3F9", "space_group": "Cc", "property": "effective masses", "method": {"name": "r²SCAN+U without spin–orbit coupling or phonons, as the bare bands' conductivity masses, averaged over each edge's carriers at 300 K", "program": "The DFT code and BoltzTraP2 26.3.1"}, "notes": ["A carrier's mass is the harmonic mean over directions.", "The distance to the next band is the least at one k-point, among the states within 0.1 eV of the edge.", "Spin–orbit coupling on its heavy atoms can change the masses markedly.", "The moments are held in their order, which a real crystal may have lost at 300 K. Another order, even of nearly the same energy, can halve or double a heavy mass.", "These masses can depend strongly on the U, and with the same U two codes differed by a quarter in one of our tests. Real carriers in such a crystal may hop as small polarons, which are left out.", "Coordinates of k are in the reciprocal axes of the conventional cell.", "The remaining notes are on the crystal's structure and ground state.", "In our tests on five chlorides and bromides, the gap in r²SCAN with a U was up to 1.5 eV too narrow. We have tested no fluoride, whose gap may be several eV too narrow.", "r²SCAN+U can choose the wrong magnetic order, or give one to a crystal that really has none."], "caution": "Some of these results are doubtful; see the notes after them.", "structure": {"cell": {"a": 13.86, "b": 7.162, "c": 9.412, "beta": 114.5}, "sites": [["Ni", "4a", 0, 0.1902, 0], ["Sn", "4a", 0.0647, 0.4869, 0.2906], ["Sn", "4a", 0.2397, 0.0108, 0.3654], ["Sn", "4a", 0.3309, 0.4334, 0.7065], ["F", "4a", 0.0346, 0.2247, 0.8156], ["F", "4a", 0.0475, 0.4631, 0.0562], ["F", "4a", 0.1475, 0.1116, 0.1422], ["F", "4a", 0.1646, 0.289, 0.4285], ["F", "4a", 0.2057, 0.4023, 0.8123], ["F", "4a", 0.3178, 0.1433, 0.7377], ["F", "4a", 0.3515, 0.2169, 0.3724], ["F", "4a", 0.4395, 0.4375, 0.9404], ["F", "4a", 0.4754, 0.2879, 0.6931]], "relaxed_in": "r²SCAN+U (U = 2.4 eV on Ni)", "starting_structure": "a calculated one from the Alexandria database"}, "values": {"electron_mass_mₑ": 1.6, "electron_masses_by_direction_mₑ": {"along c": 0.71, "normal to the bc plane": 3.7, "along b": 6.3}, "electron_density_of_states_mass_mₑ": 3.2, "effective_density_of_conduction_states_at_300_K_per_cm3": 1.4e+20, "conduction_bottom_at": "near k = (0.92, 0.28, −0.5)", "distance_to_the_next_conduction_band_of_its_spin_eV": 2.59, "hole_mass_mₑ": 3.3, "hole_masses_by_direction_mₑ": {"at 6° from a": 1.7, "along b": 3.9, "at 6° from the normal to the ab plane": 15}, "hole_density_of_states_mass_mₑ": 4.6, "effective_density_of_valence_states_at_300_K_per_cm3": 2.5e+20, "valence_top_at": "zone-boundary point k = (0, 0, 0.5)", "distance_to_the_next_valence_band_of_its_spin_eV": 0.57}, "ground_state": {"method": "r²SCAN+U", "program": "dft", "energy_above_hull_meV_per_atom": 127, "magnetic_order": "antiferromagnetic"}, "notes_on_the_results": {"notes": ["The gap of these bands, 0.75 eV, is well under HSE06's, 1.49, but HSE06 can overstate the gaps of such compounds, so either may be the nearer.", "The remaining notes are on the crystal's structure and ground state.", "A non-collinear magnetic order, of which none was calculated, is likely to be lower."], "on_the_method": {"known_error": "We have no test on magnets or on bands as narrow as its holes', whose masses depend strongly on the functional and the U, and whose real carriers often hop as small polarons."}}, "run_times": {"this_property": ["r²SCAN+U single point with band energies, 6 runs (26 atoms, 100 k-points, spin-polarised): from 59 s (bands at 1 k-point) to 3.9 min (bands at 306 k-points) on 16 vCPUs (AMD EPYC), summing to 17 min.", "BoltzTraP2, band interpolation and Boltzmann transport (26 atoms, 4 bands, 605 irreducible k-points): 6 s on 4 vCPUs (AMD EPYC).", "Together these used 4.6 vCPU-hours."]}}